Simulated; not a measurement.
{"formula": "Zr6CoSe2", "space_group": "P-62m", "property": "plasma frequency and Fermi velocity", "method": {"name": "r²SCAN", "program": "The DFT code and BoltzTraP2 26.3.1", "known_error": "In our tests on 28 metals, its plasma frequencies missed the measured ones by 13% in the median and were mostly too high, most of all in the magnets Fe and FeSn, at 1.7 and 2.6 times the measured."}, "notes": ["BoltzTraP2 interpolated the bands from 120 irreducible k-points. The sums over the Fermi surface are at 300 K, without spin–orbit coupling. The plasma frequency is Drude's, unscreened. All electrons are taken to have one mean free path λ, which isn't calculated. Correlations that make electrons heavier are left out."], "caution": "The crystal's structure or ground state is in some doubt; see the notes after the results.", "structure": {"cell": {"a": 7.499, "c": 3.573}, "sites": [["Zr", "3f", 0.4156, 0, 0], ["Zr", "3g", 0.7556, 0, 0.5], ["Co", "1a", 0, 0, 0], ["Se", "2d", "1/3", "2/3", 0.5]], "relaxed_in": "r²SCAN", "starting_structure": "a calculated one from the Alexandria database"}, "values": {"plasma_frequency_eV": 3.14, "rms_fermi_velocity_1e5_m_per_s": 3.7, "resistivity_times_mean_free_path_1e-16_ohm_m2": 18.8, "lowest_plasma_frequency_eV": 1.77, "highest_plasma_frequency_eV": 4.82, "resistivity_times_mean_free_path_along_best_axis_1e-16_ohm_m2": 8.16, "resistivity_times_mean_free_path_along_worst_axis_1e-16_ohm_m2": 54.6}, "ground_state": {"method": "r²SCAN", "program": "dft", "energy_above_hull_meV_per_atom": 12, "magnetic_order": "none"}, "notes_on_the_results": {"notes": ["The plasma frequency is 1.77 eV in the ab plane and 4.82 along c, with a root mean square of 3.14. On their own k-mesh, these sums have 0.53 states per eV and atom at the Fermi level.", "The resistivity times λ is 54.6 × 10⁻¹⁶ Ω m² in the ab plane and 8.16 along c, with a harmonic mean of 18.8.", "The remaining notes are on the crystal's structure and ground state.", "The crystal lies 12 meV per atom above another structure of this formula, one built by analogy with a form of Zr₆FeSe₂, in space group Pnnm."]}, "run_times": {"this_property": ["r²SCAN single point with band energies, 2 runs (9 atoms, 297 k-points): 26 s (bands at 56 k-points) and 39 s (bands at 120 k-points) on 4 vCPUs (AMD EPYC).", "r²SCAN single point with band energies (9 atoms, 297 k-points, bands at 320 k-points): 26 s on 16 vCPUs (AMD EPYC).", "BoltzTraP2, band interpolation and Boltzmann transport, 2 runs (9 atoms, 9 bands): 3 s (56 irreducible k-points) and 3 s (120 irreducible k-points) on 4 vCPUs (AMD EPYC).", "Together these used 12 vCPU-minutes."]}}